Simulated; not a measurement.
{"formula": "RbKMnF4", "space_group": "I4mm", "property": "effective masses", "method": {"name": "r²SCAN+U without spin–orbit coupling or phonons, as the bare bands' conductivity masses, averaged over each edge's carriers at 300 K", "program": "The DFT code and BoltzTraP2 26.3.1"}, "notes": ["A carrier's mass is the harmonic mean over directions.", "The distance to the next band is the least at one k-point, among the states within 0.1 eV of the edge.", "The moments are held in their order, which a real crystal may have lost at 300 K. Another order, even of nearly the same energy, can halve or double a heavy mass.", "Values are capped at 50 mₑ. A heavier mass is only rough, and the interpolation's noise can make it far too light.", "These masses can depend strongly on the U, and with the same U two codes differed by a quarter in one of our tests. Real carriers in such a crystal may hop as small polarons, which are left out.", "The remaining notes are on the crystal's structure and ground state.", "In our tests on five chlorides and bromides, the gap in r²SCAN with a U was up to 1.5 eV too narrow. We have tested no fluoride, whose gap may be several eV too narrow.", "r²SCAN+U can choose the wrong magnetic order, or give one to a crystal that really has none."], "caution": "Some of these results are doubtful; see the notes after them.", "structure": {"cell": {"a": 4.206, "c": 13.549}, "sites": [["Rb", "2a", 0, 0, 0], ["K", "2a", 0, 0, 0.2915], ["Mn", "2a", 0, 0, 0.6474], ["F", "2a", 0, 0, 0.4902], ["F", "2a", 0, 0, 0.8022], ["F", "4b", 0, 0.5, 0.1508]], "relaxed_in": "r²SCAN+U (U = 1.7 eV on Mn)", "starting_structure": "a calculated one from the Alexandria database"}, "values": {"electron_mass_mₑ": 0.53, "electron_masses_by_direction_mₑ": {"in the ab plane": 0.52, "along c": 0.55}, "electron_density_of_states_mass_mₑ": 0.52, "effective_density_of_conduction_states_at_300_K_per_cm3": 9.5e+18, "distance_to_the_next_conduction_band_of_its_spin_eV": 1.6, "hole_mass_mₑ": 39, "hole_masses_by_direction_mₑ": {"in the ab plane": 27, "along c": "over 50"}, "hole_density_of_states_mass_mₑ": 22, "effective_density_of_valence_states_at_300_K_per_cm3": 2.6e+21, "distance_to_the_next_valence_band_of_its_spin_eV": 0.2}, "ground_state": {"method": "r²SCAN+U", "program": "dft", "energy_above_hull_meV_per_atom": 9, "magnetic_order": "antiferromagnetic"}, "notes_on_the_results": {"notes": ["Holes: 27.2 mₑ in the ab plane and 310 along c, with a harmonic mean of 39.1. Their density-of-states mass, with all bands and valleys, is 22.3 mₑ. At the edge's own wavevector, the next band of its spin lies 0.22 eV lower. Among the states within 0.1 eV of the edge, that vertical distance falls to about 0.20 eV.", "The magnetic cell is twice as large as the crystal's primitive cell. That folds the bands, so the next band can be the same one, brought from another wavevector."], "on_the_method": {"known_error": "We have no test on magnets or on bands as narrow as its holes', whose masses depend strongly on the functional and the U, and whose real carriers often hop as small polarons."}}, "run_times": {"this_property": ["r²SCAN+U single point with band energies, 6 runs (14 atoms, 200 k-points, spin-polarised): from 13 s (bands at 4 k-points) to 49 s (bands at 320 k-points) on 16 vCPUs, summing to 2.9 min.", "BoltzTraP2, band interpolation and Boltzmann transport (14 atoms, 6 bands, 224 irreducible k-points): 9 s on 4 vCPUs (AMD EPYC).", "Together these used 46 vCPU-minutes."]}}